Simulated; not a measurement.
{"reaction": "Zr(NH2)(NMe2)3 → Zr(NMe2)3 + NH2", "what": "Loss of NH2 from amidotris(dimethylamido)zirconium as a radical, in the gas", "ligands": {"NH2": "amido", "NMe2": "dimethylamido"}, "about": "Each species is calculated as one uncharged molecule in vacuum, in its lowest form found, whatever its form in a real solid, liquid or vapour. Molecules are chosen to fill series, and some have never been made.", "series": ["Loss of NH2 from M(NH2)(NMe2)3 as a radical, in the gas", "Loss of X from Zr(NMe2)3X as a radical, in the gas", "Loss of NH2 from Zr(NH2)Z3 as a radical, in the gas", "Loss of NH2 from Zr(NH2)ₙ(NMe2)₄₋ₙ as a radical, in the gas"], "method": {"program": "The DFT code, in Gaussian basis sets, with all electrons and scalar relativity (X2C).", "structures": "Shapes, conformers and spins were searched with the learned potential OrbMol-v2. The lowest few of each spin were then relaxed in PBE0-D3(BJ), which also gave the harmonic vibrations. That used x2c-TZVPPall on C and H, and the energies' basis on other atoms.", "energies": "Single points on those structures, each with a search for lower electronic states, in x2c-TZVPPall (quadruple zeta from K on) with added diffuse functions, and with no counterpoise correction. Open shells are unrestricted, and so is a singlet where that lowers it. Each species has the spin that is lowest in ωB97M-V, which is the main method. ωB97M(2) is a double hybrid. Its second-order term can fail badly for a partly filled d shell, above all in the first row.", "CCSD(T)": "On restricted Hartree–Fock orbitals, in x2c-TZVPPall, plus MP2's change on going to x2c-QZVPPall with added diffuse functions. Hf to Hg instead have cc-pwCVTZ-PP and cc-pwCVQZ-PP, with core potentials. The valence is correlated, with any shells just under it, and the rest is frozen. It isn't extrapolated to a complete basis.", "thermal_terms": "An ideal gas at 1 bar, of rigid rotors with PBE0-D3(BJ)'s unscaled harmonic vibrations. The entropy of modes under about 100 cm⁻¹ is damped by Grimme's formula. Only one conformer counts, so entropies and free energies of floppy molecules are rough. All the methods share these terms, and the spin–orbit shift.", "charges_and_bond_orders": "Intrinsic charges and spin populations come from the DFT code's own form of intrinsic atomic orbitals, and bond orders are Wiberg–Mayer indices in similar orbitals.", "spin_orbit_coupling": "Its shift is that of self-consistent two-component PBE0, in a triple-zeta basis with spin–orbit core potentials on heavy atoms. A light degenerate radical has its first-order lowering instead, and a free F, Cl or Br atom has its hydride's shift plus that lowering (an atom's from the DFT code's built-in PBE atom)."}, "check_against_measurements": "This reaction counts as unchecked, as the check had too few cases like it. On 30 measured transition metals' bond enthalpies (nearly all to F, Cl or methyl, and none of them to Zr or Hf), ωB97M-V is off by a mean of 18 kJ/mol (4.8%), and passes the marks that were set beforehand.", "check_of_the_search": "Of 139 random reactions that were searched again, with 2.5 times the effort and other random starts, 0 of 263 species and 2 of 32 saddles came out over 4 kJ/mol lower. The largest fall in a barrier was 41 kJ/mol (13%). The reaction enthalpies moved by a mean of 0.1 kJ/mol (0.04%). That leaves out 1 whose repeat hadn't ended.", "products_less_reactants": {"enthalpy_at_298_K_kJ_per_mol": {"ωB97M-V": 421.8, "PBE0-D3(BJ)": 403.0, "r²SCAN-D4": 395.2, "ωB97M(2)": 419.5, "CCSD(T)": 413.8}, "agreement": "The 5 values agree on its sign. They span 27 kJ/mol, or 6% of ωB97M-V's.", "its_parts_kJ_per_mol": {"ωB97M-V electronic energy": 431.6, "spin–orbit shift": 0.0, "PBE0-D3(BJ) zero-point energy": -12.3, "heating to 298 K": 2.6}, "PBE0-D3(BJ)_entropy_at_298_K_J_per_mol_K": 139, "ωB97M-V_Gibbs_energy_at_1_bar_kJ_per_mol": {"298 K": 380, "500 K": 352, "700 K": 323}, "D3(BJ)_dispersion's_part_of_PBE0's_value_kJ_per_mol": 10.1}, "the_broken_bond_in_PBE0-D3(BJ)": {"ligand": "NH2", "distances_Å": {"Zr–N": 2.07}, "bond_order": 0.95, "relaxed_force_constant_N_per_m": 262, "ligand's_intrinsic_charge_e": -0.41, "ligand's_Bader_charge_e": -0.65, "electronic_energy_to_part_the_unrelaxed_fragments_kJ_per_mol": 437, "their_relaxation_afterwards_kJ_per_mol": {"the rest": -23, "the ligand": -2}}, "ceilings_on_the_rate": {"method": "A rough ceiling, as no path was searched: the equilibrium constant, times the rate at which the two products would rejoin if every collision of hard spheres 5 Å across did so, and at most kT/h. A barrier to rejoining, a change of spin or the need to line up makes the real rate lower, perhaps by powers of ten. It's the forward rate alone, in the high-pressure limit, so a small molecule at a reactor's pressure can be far slower, and a surface far faster. The rates aren't checked against measurements, and an error of 10 kJ/mol changes one 8-fold at 300 °C. The methods share their entropies, whose error can be tenfold too, and isn't in the spread.", "200 °C": {"log10_of_the_rate_per_s": {"ωB97M-V": -29.2, "PBE0-D3(BJ)": -27.2, "r²SCAN-D4": -26.3, "ωB97M(2)": -29.0, "CCSD(T)": -28.3}, "spread_across_methods_in_powers_of_ten": 2.9, "in_ωB97M-V": {"set_by": "the products' parting", "ΔH_kJ_per_mol": 420, "log10_of_the_prefactor_of_exp(−ΔH/RT)_per_s": 17.1}}, "300 °C": {"log10_of_the_rate_per_s": {"ωB97M-V": -21.1, "PBE0-D3(BJ)": -19.4, "r²SCAN-D4": -18.7, "ωB97M(2)": -20.9, "CCSD(T)": -20.4}, "spread_across_methods_in_powers_of_ten": 2.4, "in_ωB97M-V": {"set_by": "the products' parting", "ΔH_kJ_per_mol": 419, "log10_of_the_prefactor_of_exp(−ΔH/RT)_per_s": 17.0}}, "400 °C": {"log10_of_the_rate_per_s": {"ωB97M-V": -15.5, "PBE0-D3(BJ)": -14.0, "r²SCAN-D4": -13.4, "ωB97M(2)": -15.3, "CCSD(T)": -14.9}, "spread_across_methods_in_powers_of_ten": 2.1, "in_ωB97M-V": {"set_by": "the products' parting", "ΔH_kJ_per_mol": 417, "log10_of_the_prefactor_of_exp(−ΔH/RT)_per_s": 16.9}}}, "species": [{"species": "Zr(NH2)(NMe2)3", "name": "amidotris(dimethylamido)zirconium", "formula": "C6H20N4Zr", "spin": "singlet", "starts_relaxed": {"by the learned potential": 32, "by DFT, until clearly higher": 2}, "in_PBE0-D3(BJ)": {"bonds_to_the_centre": [{"ligand": "NH2", "count": 1, "distances_Å": {"Zr–N": 2.07}, "bond_order": 0.95, "relaxed_force_constant_N_per_m": 262, "ligand's_intrinsic_charge_e": -0.41}, {"ligand": "NMe2", "count": 3, "distances_Å": {"Zr–N": 2.043}, "bond_order": 0.95, "relaxed_force_constant_N_per_m": 265, "ligand's_intrinsic_charge_e": -0.33}], "angles_degrees": {"N–Zr–N": [107, 108, 110, 111, 112]}, "centre's_charge_e": {"intrinsic": 1.41, "Bader": 2.41}, "dipole_moment_D": 0.42, "highest_filled_level_eV": -5.82, "orbital_gap_eV": 5.48, "zero_point_energy_kJ_per_mol": 702.2, "entropy_at_298_K_J_per_mol_K": 582, "strongest_harmonic_infrared_bands_[cm⁻¹,km/mol]": [[410, 146], [982, 375], [1289, 159], [2962, 659], [2997, 293]], "atoms_Å": "Zr 0.000 0.000 0.000; N 1.607 -1.288 -0.212; H 2.558 -1.082 0.059; H 1.583 -2.242 -0.542; C -2.055 -2.051 -0.394; N -1.705 -0.996 0.524; C -2.602 -0.902 1.641; H -2.025 -3.044 0.078; H -1.359 -2.079 -1.244; H -3.060 -1.913 -0.818; H -3.633 -0.691 1.319; H -2.631 -1.834 2.225; H -2.294 -0.097 2.312; C 0.776 0.860 2.693; N 0.481 1.407 1.391; C 0.607 2.838 1.342; H 1.801 1.093 3.018; H 0.090 1.238 3.465; H 0.686 -0.234 2.689; H 0.377 3.204 0.340; H 1.624 3.168 1.599; H -0.078 3.331 2.047; C 0.710 1.404 -2.624; N -0.366 0.985 -1.761; C -1.658 1.259 -2.336; H 0.665 0.908 -3.606; H 0.687 2.488 -2.806; H 1.681 1.162 -2.184; H -1.806 2.335 -2.508; H -1.789 0.757 -3.307; H -2.456 0.917 -1.673"}}, {"species": "Zr(NMe2)3", "name": "tris(dimethylamido)zirconium", "formula": "C6H18N3Zr", "spin": "doublet", "⟨S²⟩_in_ωB97M-V": 0.752, "starts_relaxed": {"by the learned potential": 32, "by DFT, until clearly higher": 1}, "in_PBE0-D3(BJ)": {"bonds_to_the_centre": [{"ligand": "NMe2", "count": 3, "distances_Å": {"Zr–N": 2.038}, "bond_order": 1.01, "relaxed_force_constant_N_per_m": 280, "ligand's_intrinsic_charge_e": -0.32}], "angles_degrees": {"N–Zr–N": [120]}, "centre's_charge_e": {"intrinsic": 0.97, "Bader": 1.82}, "centre's_intrinsic_spin_population": 1.06, "dipole_moment_D": 0.15, "highest_filled_level_eV": -3.89, "orbital_gap_eV": 3.01, "zero_point_energy_kJ_per_mol": 639.4, "entropy_at_298_K_J_per_mol_K": 526, "strongest_harmonic_infrared_bands_[cm⁻¹,km/mol]": [[549, 135], [982, 383], [1288, 153], [2968, 727], [3006, 228]], "atoms_Å": "Zr 0.000 0.000 0.000; C 1.768 2.464 -0.883; N 0.737 1.900 -0.054; C 0.171 2.877 0.843; H 2.158 1.722 -1.584; H 1.389 3.305 -1.481; H 2.613 2.841 -0.289; H 0.935 3.313 1.503; H -0.584 2.424 1.495; H -0.311 3.705 0.303; C -2.217 -1.719 1.071; N -1.838 -0.353 0.808; C -2.877 0.574 1.168; H -1.401 -2.409 0.830; H -3.095 -2.025 0.484; H -2.457 -1.877 2.132; H -3.108 0.536 2.243; H -2.591 1.600 0.924; H -3.810 0.362 0.627; C 2.380 -1.300 -1.291; N 0.989 -1.499 -0.965; C 0.509 -2.780 -1.409; H 2.557 -1.315 -2.376; H 3.017 -2.074 -0.840; H 2.740 -0.338 -0.911; H -0.555 -2.899 -1.192; H 0.632 -2.901 -2.495; H 1.046 -3.610 -0.926"}}, {"species": "NH2", "name": "aminyl radical", "formula": "H2N", "smiles": "[NH2]", "spin": "doublet", "⟨S²⟩_in_ωB97M-V": 0.753}], "run_times": ["search over shapes, conformers and spins, with the learned potential OrbMol-v2, 3 runs (3 to 31 atoms): 13 to 256 s each on 4 vCPUs (AMD EPYC).", "PBE0-D3(BJ) relaxations and vibrations, in the DFT code, 2 runs (28 to 31 atoms): 262 to 309 s each on 16 vCPUs (AMD EPYC).", "single points in four functionals, with PBE0's charges and bond orders, in the DFT code, 2 runs (28 to 31 atoms): 116 to 202 s each on 16 vCPUs (AMD EPYC).", "PBE0-D3(BJ) relaxations and vibrations, in the DFT code (3 atoms): 11 s on 4 vCPUs (AMD EPYC).", "single points in four functionals, with PBE0's charges and bond orders, in the DFT code (3 atoms): 13 s on 4 vCPUs (AMD EPYC).", "PBE0 single points without and with spin–orbit coupling, in the DFT code, 2 runs (28 to 31 atoms): 22 to 133 s each on 8 vCPUs (AMD EPYC).", "CCSD(T) in a triple-zeta basis, and MP2 in a quadruple-zeta one, in the DFT code (31 atoms): 65 s on one H100.", "CCSD(T) in a triple-zeta basis, and MP2 in a quadruple-zeta one, in the DFT code (28 atoms): 113 s on one H200.", "PBE0 single points without and with spin–orbit coupling, in the DFT code (3 atoms): 6 s on 4 vCPUs (AMD EPYC).", "CCSD(T) in a triple-zeta basis, and MP2 in a quadruple-zeta one, in the DFT code (3 atoms): 6 s on 4 vCPUs (AMD EPYC).", "PBE0-D3(BJ) single points of the two unrelaxed fragments, in the DFT code (28 atoms): 44 s on 8 vCPUs (AMD EPYC)."]}